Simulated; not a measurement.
{"formula": "Bi2InGaO6", "space_group": "P2_1/c", "property": "relaxed structure and formation energy", "method": {"name": "r²SCAN", "program": "dft", "known_error": "On oxides and halides in our tests, it missed measured formation enthalpies by 0.07 eV per atom and volumes by 1% on average. Its competing phases and elements may have used any of our builds. Put on one zero, their energies agreed within 0.13 meV per atom in nine of ten, but about one magnetic run in fifty ended in another state."}, "notes": ["A learned potential took the relaxation's first steps, and DFT finished it. No distortion of lower symmetry was looked for, except any that an order of spins or orbitals brings, so the crystal may be unstable against one.", "The values with spin–orbit coupling rest on a further run, with no atom moved. All the others leave it out. In our tests on four compounds of Pb, formation energies lay 0.12 eV per atom below measured enthalpies on average without the coupling, and 0.03 below with it.", "The hull is built from a list of measured and predicted phases of these elements, in the same method. Most of those were relaxed by a learned potential and then loosely by DFT, which in a few left the potential's cell as it was.", "Without spin–orbit coupling, which lowers free atoms of Tl, Pb, Bi and Po, the cohesive energy is too high.", "A label such as O1 counts that element's sites, in the structure's order.", "Our list of phases has no other structure of this formula, so none was compared.", "With spin–orbit coupling a gap in r²SCAN is usually too narrow, so it needn't be nearer the real one than the gap without."], "structure": {"cell": {"a": 5.47, "b": 5.849, "c": 9.618, "beta": 124.33}, "sites": [["Bi", "4e", 0.2329, 0.0464, 0.7425], ["In", "2a", 0, 0, 0], ["Ga", "2d", 0.5, 0, 0.5], ["O", "4e", 0.147, 0.1778, 0.4576], ["O", "4e", 0.2651, 0.7084, 0.4424], ["O", "4e", 0.3716, 0.0378, 0.2612]], "relaxed_in": "r²SCAN", "before_relaxation": {"source": "a calculated one from the Alexandria database", "space_group": "P2_1/c", "cell": {"a": 5.531, "b": 5.948, "c": 9.734, "beta": 124.4}, "sites": [["Bi", "4e", 0.2238, 0.0541, 0.7343], ["In", "2a", 0, 0, 0], ["Ga", "2d", 0.5, 0, 0.5], ["O", "4e", 0.1512, 0.1752, 0.4645], ["O", "4e", 0.2462, 0.715, 0.4334], ["O", "4e", 0.3711, 0.0459, 0.2621]]}}, "values": {"formation_energy_eV_per_atom": -1.566, "energy_above_hull_meV_per_atom": 68, "cohesive_energy_eV_per_atom": 4.25, "band_gap_eV": 3.32, "gap_is_direct": false, "least_direct_gap_eV": 3.41, "density_g_per_cm3": 9.13, "volume_Å3_per_atom": 12.71, "magnetic_order": "none", "formation_energy_with_spin_orbit_eV_per_atom": -1.469, "band_gap_with_spin_orbit_eV": 2.82, "least_direct_gap_with_spin_orbit_eV": 2.9, "dimensions_of_bonding": 3, "is_polar": false, "nearest_neighbours_Å": {"Ga–O": 2.0, "In–O": 2.18, "Bi–O": 2.24}, "neighbours": {"Bi": "8 O at 2.24 to 2.87 Å [1 more O at 3.32 Å]", "In": "6 O (4 at 2.18 and 2 at 2.19 Å) [InO₆ octahedron, angles 86 to 94°]", "Ga": "6 O (2 at 2.00 and 4 at 2.02 Å) [GaO₆ octahedron]", "O1": "1 Ga at 2.02 Å, 1 In at 2.18 Å and 3 Bi (1 at 2.29, 1 at 2.62 and 1 at 2.86 Å)", "O2": "1 Ga at 2.02 Å, 1 In at 2.19 Å and 3 Bi (1 at 2.36, 1 at 2.68 and 1 at 2.87 Å)", "O3": "1 Ga at 2.00 Å, 1 In at 2.18 Å and 2 Bi at 2.24 and 2.52 Å"}, "shortest_distances_of_other_pairs_Å": {"Bi–In": 3.28, "Bi–Ga": 3.32, "Bi–Bi": 3.89, "In–Ga": 3.97}, "lowest_mixture_of_other_formulas": [{"formula": "Bi2O3", "space_group": "P2_1/c", "share_of_atoms": 0.375, "formation_energy_eV_per_atom": -1.284, "structure_is_from": "the Materials Project"}, {"formula": "Bi2Ga4O9", "space_group": "Pbam", "share_of_atoms": 0.375, "formation_energy_eV_per_atom": -1.841, "structure_is_from": "the Materials Project"}, {"formula": "In2O3", "space_group": "Ia-3", "share_of_atoms": 0.25, "formation_energy_eV_per_atom": -1.851, "structure_is_from": "the Materials Project"}], "energy_above_that_mixture_meV_per_atom": 68}, "notes_on_the_results": {"notes": ["Through its 8 O, Bi shares faces with 1 In and 1 Ga, edges with 4 Bi, 2 In and 2 Ga, and corners with 6 Bi, 1 In and 1 Ga. Through its 6 O, In shares faces with 2 Bi, edges with 4 Bi, and corners with 2 Bi and 6 Ga. Through its 6 O, Ga shares faces with 2 Bi, edges with 4 Bi, and corners with 2 Bi and 6 In.", "The formation energy is relative to rhombohedral Bi, tetragonal In, α-Ga and O₂ molecules.", "No moments survive from a start with parallel spins.", "The band gap is indirect, from a point near k = (0.17, 0.43, −0.21) to a point near k = (0.3, 0.01, −0.65). The least direct gap lies at a point near k = (0.33, 0.01, −0.67). Here k is in the reciprocal axes of the conventional cell.", "Without spin–orbit coupling, a wide gap in r²SCAN of an oxide of Bi is typically within about 10% of the measured edge of absorption."]}, "run_times": {"relaxation_and_ground_state": ["The learned potential PET-MAD, first guess at the structure, which DFT may not use (20 atoms): 12 s on 4 vCPUs (AMD EPYC).", "r²SCAN single point, 2 runs (20 atoms): 9 s (24 k-points) and 19 s (36 k-points, spin-polarised) on 4 vCPUs (AMD EPYC).", "r²SCAN single point (20 atoms, 150 k-points): 10 s on 16 vCPUs (AMD EPYC).", "r²SCAN relaxation (20 atoms, 36 k-points, 7 steps): 11 s on 16 vCPUs (AMD EPYC).", "r²SCAN single point with band energies, 2 runs (20 atoms, 36 k-points): 6 s (bands at 63 k-points) and 11 s (bands at 96 k-points) on 16 vCPUs (AMD EPYC).", "r²SCAN single point with band energies (20 atoms, 36 k-points, bands at 30 k-points): 16 s on 4 vCPUs (AMD EPYC).", "r²SCAN+SOC single point with band energies, 2 runs (20 atoms, 24 k-points): 15 s (with a search for the band edges over many further k-points) and 17 s (bands at 15 k-points) on 16 vCPUs (AMD EPYC).", "Together these used 22 vCPU-minutes."]}}